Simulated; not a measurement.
{"property": "capture of carriers at a defect's level", "host": "4H-SiC", "formula": "SiC", "space_group": "P6_3mc", "defect": "vanadium (V, which isn't a vacancy) on a site of Si next to a vacancy of C", "symbol": "V_Si–v_C", "level": "(0/-1)", "lies_on": "the hexagonal site of C and the hexagonal site of Si", "series": ["Capture at the levels of V_Si–v_C in 4H-SiC", "Capture at the (0/-1) level of V_Si in 4H-SiC, alone and with a neighbouring defect", "Capture at the (0/-1) level of v_C in 4H-SiC, alone and with a neighbouring defect"], "method": "Every value is calculated by DFT, and not measured, in our plane-wave PAW DFT code. Each is under its method's name: the screened hybrid HSE06; DD-r²SCAN, which is r²SCAN with a share of 1/ε∞ = 0.151 of unscreened exact exchange; the middle-range hybrid HISS; or plain r²SCAN, whose gap is too narrow. The cell has 160 sites, on r²SCAN's lattice, with a shifted 2×2×2 k-mesh and smooth cutoffs centred on 390 eV (HSE06, DD-r²SCAN, HISS and r²SCAN). Each charge's start came from a search of many sites, shapes and spins in r²SCAN and HSE06, on an earlier build. HSE06 relaxed those starts. To find two states that a downhill path joins, one charge's structure is then given the other charge and relaxed. Each method relaxed both states at those spins, and followed each along the line through the minima, with closed shells kept unpolarised. Lower electronic states were searched for at both minima's structures, and not at the other points. The points take a looser SCF tolerance than the default, which moved a test's energy by under 0.2 meV. Where the carrier leaves its orbital on the defect, the difference of the two curves is extended as a straight line. Levels have Kumagai and Oba's correction (Phys. Rev. B 89, 195205), and count from that method's own band edges. The ions beyond the cell are added, as a second vibration that a point charge displaces, to the relaxation energies, Huang–Rhys factors, light, barriers and cross-sections. Cross-sections follow Alkauskas, Yan and Van de Walle (Phys. Rev. B 90, 075202), on each method's anharmonic curves. All take HSE06's electron–phonon coupling with the bands within 26 meV of the edge, uncorrected for the cell's charge, and a point charge's Sommerfeld factor at HSE06's harmonic mean mass. That analysis is by our own code. There is no spin–orbit coupling, dispersion term, vibrational entropy or narrowing of the gap by vibrations.", "lab_check": {"result": "This kind missed most of the marks that were set before it was compared with measurements. Only its levels passed. The figures are HSE06's, mostly for Si, Ge and GaN, and no gate oxide or silicon nitride was checked.", "levels": "Passed in HSE06 and DD-r²SCAN, and missed in the other two. 55 of 57 were found, and missed by 0.13 eV on average (10% of the gap), and by up to 0.67. DD-r²SCAN's missed by 0.13, HISS's by 0.18 and r²SCAN's by 0.28. Differences within a host missed by 0.14 eV, which is 90% of their mean size, though those over 0.2 eV had the right sign in 93% of pairs. The only three in oxides (Ga₂O₃ and ZnO) were all about 0.4 eV too shallow (34 to 71% of their depth). HSE06's gaps of GaN and AlN are 8% too narrow, and the other hybrids' 5 to 16% too wide. Oxides' gaps may be further off.", "relaxation_energies": "Missed. 20 were too large by 0.17 eV on average (53% of the measured mean), as an offset and not a factor, and the other hybrids' were larger still. In GaN about 0.07 eV of that comes from how the measured ones are defined. Changes within a host were good to 28%, and those over 0.1 eV had the right sign in 96% of pairs. Ten phonon energies were 37% too low, largely as they leave out the ions beyond the cell.", "light": "Missed. All 16 energies were too low, by 0.45 eV on average (17%; DD-r²SCAN's missed by 12% and HISS's by 11%) and by up to 1.3 in ZnO, though changes over 0.2 eV within a host all had the right sign. Ten widths in GaN were within 11% on average, but their order was unreliable.", "cross_sections": "Missed badly. 30 of 44 got a value. The 16 that release under three times their relaxation energy were off by a median factor of 10, and by up to 10⁵. The other 14 were off by a median factor of about 6,000, and by up to 10¹⁰ or more, nearly all too low, as were all 7 at attractive centres.", "barriers": "Missed. The cross-sections' own had a value for only 11, which missed by 0.02 eV on average, or as much as their size. Of the 16 classical barriers on the curves, 8 were under 0.1 eV, and the rest were 0.12 to 2.3 eV. So a high barrier or a small cross-section here doesn't show that the real capture is slow."}, "known_error": "A random sample, of 69 levels of 25 defects, was repeated in HSE06 in a cell about twice as large, at one k-point. In gaps over 2 eV the levels moved by 0.3% of the gap on average, the relaxation energies by 1.5% of their mean and the barriers by 5% of theirs. In narrower gaps those were 1.3%, 7% and 27%, the last mostly in a few cases. Cross-sections typically moved under twofold, but at worst by over 10⁵ (in Ge). By the later, fuller set of those repeats, about one in nine distances between the minima, and one in seven Huang–Rhys factors, moved by 10% or more. Searching 26 crossings in all coordinates changed their barriers by about 20% of their mean, and lowered 5 by over 0.1 eV. In a small cell, VASP's HSE06 repeated 172 sums of the two relaxation energies to 0.3% of their mean in the wider gaps, and to 0.5% in the narrower. In one more it ended in another electronic state, and was 55% higher. A barrier that rests on an extended curve is rough. Searching 61 defects again, with three times the random moves, found a lower state at 7 of their 183 stable charges (4%).", "definitions": "Q is the mass-weighted distance along the straight line from the higher charge's minimum (x = 0) to the lower's (x = 1). A charge's relaxation energy is its energy at the other's structure above its own minimum. Its phonon energy is from the cell's curvature along Q about that minimum, and its Huang–Rhys factor counts the phonons in its relaxation. A barrier on the curves is the least classical energy at which the two states meet, with the carrier at its band's edge. Tunnelling or a crossing off the line can make a real activation energy far lower, and a repulsive centre's field adds to it. Marcus's is (released − λ)²/4λ, for the mean relaxation energy λ, where the two are within twofold. A capture is inverted if it releases more than the final charge's relaxation energy. Light's energies are vertical ones, between the level and that band's edge. They're given where they lie in the gap and both charges keep the carrier on the defect, and don't show that it glows. A width is at half height, for a Gaussian. It takes one vibration along the line for all those in the cell, and so is narrower than they would give wherever soft and stiff ones both take part. A cross-section is for direct capture by many phonons alone, into one final structure, and is the coefficient over √(3kT/m), with the density-of-states mass. It leaves out capture through excited or hydrogen-like states, other vibrations, Auger capture and light, so a real one can be far larger. The carrier is taken to be in its band, though many oxides trap holes by themselves. A host's atom between the sites, with an empty site beside it, has sometimes just swung aside by about 1 Å, with its bonds whole. A small v is a vacancy.", "notes_with_values_in_HSE06_unless_they_name_another_method": ["Some of these results are doubtful; see the notes after them."], "band_gap_eV": {"HSE06": 3.14, "DD-r²SCAN": 3.5, "HISS": 3.68, "r²SCAN": 2.61}, "level_above_valence_band_eV": {"HSE06": 1.69, "DD-r²SCAN": 1.89, "HISS": 2.1, "r²SCAN": 1.27}, "distance_between_the_minima_u½Å": {"HSE06": 1.62, "DD-r²SCAN": 1.63, "HISS": 1.65, "r²SCAN": 1.33}, "longest_move_of_an_atom_Å": {"HSE06": 0.13, "DD-r²SCAN": 0.13, "HISS": 0.14, "r²SCAN": 0.11}, "part_of_each_relaxation_energy_from_ions_beyond_the_cell_eV": 0.09, "states": [{"charge": 0, "net_spin_μB": 1, "structure_in_HSE06": "One V lies 0.37 Å from a 4-fold site of Si, with 3 C at 2.04 to 2.05 Å. A 4-fold site of C is empty, 1.52 Å from the V.", "relaxation_energy_eV": {"HSE06": 0.57, "DD-r²SCAN": 0.59, "HISS": 0.57, "r²SCAN": 0.46}, "phonon_energy_meV": {"HSE06": 38, "DD-r²SCAN": 39, "HISS": 38, "r²SCAN": 41}, "Huang_Rhys_factor": {"HSE06": 13.0, "DD-r²SCAN": 14.0, "HISS": 13.0, "r²SCAN": 9.9}}, {"charge": -1, "net_spin_μB": 0, "structure_in_HSE06": "One V lies 0.49 Å from a 4-fold site of Si, with 3 C at 2.09 Å and 3 Si at 2.58 to 2.59 Å. A 4-fold site of C is empty, 1.40 Å from the V.", "relaxation_energy_eV": {"HSE06": 0.66, "DD-r²SCAN": 0.68, "HISS": 0.6, "r²SCAN": 0.51}, "phonon_energy_meV": {"HSE06": 46, "DD-r²SCAN": 46, "HISS": 41, "r²SCAN": 46}, "Huang_Rhys_factor": {"HSE06": 13.0, "DD-r²SCAN": 14.0, "HISS": 13.0, "r²SCAN": 9.8}}], "electron_capture": {"reaction": "V_Si–v_C(0) + e⁻ → V_Si–v_C(-1)", "centre": "neutral", "energy_released_eV": {"HSE06": 1.45, "DD-r²SCAN": 1.61, "HISS": 1.58, "r²SCAN": 1.33}, "Marcus's_barrier_eV": {"HSE06": 0.28, "DD-r²SCAN": 0.37, "HISS": 0.43, "r²SCAN": 0.37}, "emitted_light_eV": {"HSE06": 0.78, "DD-r²SCAN": 0.93, "HISS": 0.99, "r²SCAN": 0.83}, "its_width_at_0_K_eV": {"HSE06": 0.44, "DD-r²SCAN": 0.45, "HISS": 0.41, "r²SCAN": 0.4}, "absorbed_light_that_frees_the_carrier_eV": {"HSE06": 2.02, "DD-r²SCAN": 2.21, "HISS": 2.16, "r²SCAN": 1.8}, "direct_multiphonon_cross_section_at_300_K_cm²": {"HSE06": 1.2e-19, "DD-r²SCAN": 2.9e-20, "HISS": 5.3e-21, "r²SCAN": 3e-20}, "its_range_among_the_hybrids_in_decades": 1.4, "in_HSE06": {"coupling_eV_per_u½Å": 0.0051, "coupling_taken_at": "V_Si–v_C(0)", "Sommerfeld_factor_at_300_K": 1.0, "coefficient_at_300_K_cm³_per_s": 2.3e-12, "cross_section_cm²": {"150 K": 5.2e-20, "450 K": 2.8e-19}, "its_activation_energy_near_300_K_eV": 0.05}}, "hole_capture": {"reaction": "V_Si–v_C(-1) + h⁺ → V_Si–v_C(0)", "centre": "attractive", "energy_released_eV": {"HSE06": 1.69, "DD-r²SCAN": 1.89, "HISS": 2.1, "r²SCAN": 1.27}, "barrier_rests_on_an_extended_curve_in": "HSE06, DD-r²SCAN, HISS and r²SCAN", "Marcus's_barrier_eV": {"HSE06": 0.47, "DD-r²SCAN": 0.61, "HISS": 0.98, "r²SCAN": 0.32}, "emitted_light_eV": {"HSE06": 1.12, "DD-r²SCAN": 1.3, "HISS": 1.53, "r²SCAN": 0.81}, "its_width_at_0_K_eV": {"r²SCAN": 0.36}, "absorbed_light_that_frees_the_carrier_eV": {"HSE06": 2.36, "DD-r²SCAN": 2.57, "HISS": 2.7, "r²SCAN": 1.78}, "doubts_on_the_cross_section": "An attractive centre often captures much faster through its hydrogen-like states.", "direct_multiphonon_cross_section_at_300_K_cm²": {"HSE06": 1.6e-18, "DD-r²SCAN": 1.1e-19, "HISS": 1.5e-21, "r²SCAN": 3.3e-17}, "its_range_among_the_hybrids_in_decades": 3.0, "in_HSE06": {"coupling_eV_per_u½Å": 0.019, "coupling_taken_at": "V_Si–v_C(0)", "Sommerfeld_factor_at_300_K": 13.0, "coefficient_at_300_K_cm³_per_s": 1.5e-11, "cross_section_cm²": {"150 K": 1.2e-18, "450 K": 3.6e-18}, "its_activation_energy_near_300_K_eV": 0.04}}, "agreement_between_methods": {"the_level_lies": {"in the gap's upper half": "HSE06, DD-r²SCAN and HISS", "in the gap's lower half": "r²SCAN"}, "the_lower_barrier_on_the_curves_is": {"the electron's": "HSE06, DD-r²SCAN, HISS and r²SCAN"}, "the_electron's_capture_is": {"inverted": "HSE06, DD-r²SCAN, HISS and r²SCAN"}, "the_hole's_capture_is": {"inverted": "HSE06, DD-r²SCAN, HISS and r²SCAN"}, "range_of_λ_among_the_hybrids_as_percent_of_its_mean": 9}, "atoms_in_HSE06": {"orbital_that_takes_the_carrier": "By Löwdin's projections at x = 0.5 and one k-point, which can make like atoms differ, it has 51% on V1 (mostly d), 13% on Si1 (mostly p) and 10% on Si3 (mostly p), and 4% on the half of the atoms that is furthest from the defect.", "bonds_and_near_distances_that_change_most_Å_from_0_to_-1": ["Si1–V1 2.791 → 2.582", "Si3–V1 2.784 → 2.586", "Si2–V1 2.728 → 2.583", "Si3–Si2 3.162 → 3.031", "Si1–Si2 3.136 → 3.024", "Si1–C6 1.880 → 1.946", "Si3–C5 1.888 → 1.944", "C4–Si4 1.911 → 1.864"], "shortest_distances_between_a_vacancy's_neighbours_Å": ["Si–V 2.73 → 2.58 (3.08 in the perfect crystal)", "Si–V 2.78 → 2.59 (3.08 in the perfect crystal)", "Si–V 2.79 → 2.58 (3.08 in the perfect crystal)", "Si–Si 3.03 → 3.03 (3.08 in the perfect crystal)", "Si–Si 3.14 → 3.02 (3.08 in the perfect crystal)", "Si–Si 3.16 → 3.03 (3.08 in the perfect crystal)"], "columns": "atom | place at x = 0, in Å from the defect's middle | move to x = 1, in Å | moments at x = 0 and 1, in μB | Bader charges likewise", "nearest_atoms": ["V1 | 0.00 0.01 -0.76 | 0.00 -0.02 0.12 | 1.20 0.00 | 1.38 1.30", "Si1 | 1.52 -0.95 1.37 | 0.00 0.07 -0.11 | 0.01 0.00 | 2.16 1.93", "Si2 | 0.01 1.80 1.30 | -0.01 -0.06 -0.03 | -0.14 0.00 | 1.97 1.93", "Si3 | -1.51 -0.97 1.36 | 0.00 0.08 -0.10 | -0.02 0.00 | 2.11 1.93", "C1 | 0.00 1.81 -1.72 | 0.00 -0.02 0.03 | -0.01 0.00 | -2.59 -2.60", "C2 | 1.56 -0.91 -1.72 | 0.01 0.00 0.04 | 0.00 0.00 | -2.60 -2.60", "C3 | -1.56 -0.92 -1.72 | -0.01 0.00 0.04 | 0.00 0.00 | -2.60 -2.61", "C4 | 3.04 0.00 0.76 | 0.09 0.00 0.00 | 0.02 0.00 | -2.81 -2.85", "C5 | -1.52 -0.90 3.25 | -0.01 0.01 -0.04 | -0.01 0.00 | -2.84 -2.83", "C6 | 1.52 -0.90 3.25 | 0.01 0.01 -0.04 | 0.00 0.00 | -2.84 -2.83", "Si4 | 4.60 -0.90 1.39 | 0.03 0.00 0.00 | 0.01 0.00 | 2.85 2.87"]}, "curves_in_HSE06": {"columns": "x | Q in u½Å | the cell's energy in eV above its own minimum, of V_Si–v_C(0) | of V_Si–v_C(-1). Brackets mark a point that the curve leaves out, as one charge's electrons are changing their state there or before it, and a dash one that wasn't obtained.", "points": ["-2.46 | -3.99 | 2.595 | 5.150", "-1.79 | -2.91 | 1.396 | 3.594", "-1.16 | -1.88 | 0.594 | 2.319", "-0.55 | -0.89 | 0.134 | 1.283", "0.00 | 0.00 | 0.000 | 0.576", "0.25 | 0.41 | 0.029 | 0.334", "0.50 | 0.81 | 0.118 | 0.153", "0.75 | 1.22 | 0.270 | 0.040", "1.00 | 1.62 | (0.486) | 0.000", "1.47 | 2.39 | (0.947) | 0.155", "1.92 | 3.11 | (1.680) | 0.619", "2.36 | 3.83 | – | 1.418", "2.81 | 4.55 | – | 2.617"]}, "host_crystal": {"primitive_cell_Å": ["3.0779 0.0000 0.0000", "-1.5390 2.6655 0.0000", "0.0000 0.0000 10.0772"], "supercell_matrix": [[0, 4, 0], [2, -1, -1], [-5, -2, 0]], "nearest_image_Å": 12.3, "means_over_directions_in_r²SCAN": {"optical_permittivity": 6.64, "static_permittivity": 10.0, "mean_longitudinal_optical_phonon_meV": 121}, "masses_of_one_band_and_valley_in_HSE06": {"electron": {"density_of_states": 0.35, "harmonic_mean": 0.34}, "hole": {"density_of_states": 1.6, "harmonic_mean": 0.68}}}, "notes_on_the_results": {"notes_with_values_in_HSE06_unless_they_name_another_method": ["In the search for starts V_Si–v_C(0) had another spin within 0.1 eV, so its spin is undecided.", "At the other charge's structure V_Si–v_C(-1) has a lower electronic state than the one whose values are given: by 0.12 eV in HSE06 (net spin 0 μB) and 0.18 eV in DD-r²SCAN (net spin 0 μB).", "In HSE06, DD-r²SCAN and HISS the carrier changes its orbital on the defect between the minima. The curves keep to one orbital, so barriers beyond that change are less sure."]}, "run_times": ["HSE06 relaxation and search for lower electronic states in our DFT code, 3 runs (159 atoms): 42 to 66 s each on one H100.", "HSE06 in our DFT code: both charges' relaxations, the points of both curves, and the searches for lower electronic states (159 atoms): 359 s on one H100.", "HSE06 relaxation of the perfect supercell, and band edges in the primitive cell, in our DFT code (160 atoms): 12 s on one H200.", "HSE06 electron–phonon couplings with the band edges in our DFT code (159 atoms): 82 s on one H100.", "DD-r²SCAN in our DFT code: both charges' relaxations, the points of both curves, and the searches for lower electronic states (159 atoms): 480 s on one H100.", "DD-r²SCAN relaxation of the perfect supercell, and band edges in the primitive cell, in our DFT code (160 atoms): 15 s on one H100.", "HISS in our DFT code: both charges' relaxations, the points of both curves, and the searches for lower electronic states (159 atoms): 548 s on one H100.", "HISS relaxation of the perfect supercell, and band edges in the primitive cell, in our DFT code (160 atoms): 33 s on one H200.", "r²SCAN in our DFT code: both charges' relaxations, the points of both curves, and the searches for lower electronic states (159 atoms): 1,054 s on 32 vCPUs (Intel Xeon 6975P-C).", "r²SCAN relaxation of the perfect supercell, and band edges in the primitive cell, in our DFT code (160 atoms): 17 s on 32 vCPUs (AMD EPYC)."]}